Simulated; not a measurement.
{"formula": "Fe3Rh2", "space_group": "C2/m", "property": "magnetic ground state among collinear orders", "method": {"name": "r²SCAN", "program": "dft", "known_error": "On metals of V to Ni other than oxides and halides in our tests, it told rightly whether a magnet has a net moment or is an antiferromagnet in 82 of 96, made strong magnets' net moments 14% too large on average, and gave moments to 13 of 22 that have no magnetic order. Its competing phases and elements may have used any of our builds. Put on one zero, their energies agreed within 0.13 meV per atom in nine of ten, but about one magnetic run in fifty ended in another state."}, "notes": ["The moments are spins alone, and a site's is that within a sphere whose radius is about 0.4 of its atom's shortest bond.", "A label such as Fe1 counts that element's sites, in the structure's order.", "Moments that are too large can reverse the polarisation's sign, as they do in iron.", "r²SCAN puts the magnetic metals Cr, Fe and Co too low in energy beside many of their compounds, so one that has been made can seem unstable, most of all where that element is among its competing phases.", "In our tests r²SCAN made most magnetic metals' net moments too large, a few by over half. A weak moment can be several times too large, and even a large one may not be real."], "caution": "Some of these results are doubtful; see the notes after them.", "structure": {"cell": {"a": 9.413, "b": 2.923, "c": 6.589, "beta": 134.03}, "sites": [["Fe", "2a", 0, 0, 0], ["Fe", "4i", 0.2069, 0, 0.8072], ["Rh", "4i", 0.4122, 0, 0.6109]], "relaxed_in": "r²SCAN", "starting_structure": "a calculated one from the Alexandria database"}, "values": {"magnetic_order": "ferromagnetic", "kind_of_order_is_decided_in_this_method": true, "net_moment_μB_per_formula_unit": 11.07, "magnetisation_T": 1.98, "site_moments_μB": {"Fe1": 3.16, "Fe2": 3.14, "Rh": 1.03}, "spin_polarisation_at_fermi_level_percent": -47, "list_of_orders": [{"order": "parallel spins", "energy_meV_per_magnetic_atom": 0}, {"order": "spins opposed in none of the Fe2–Fe2 pairs at 2.53 Å, none of the Fe1–Fe2 pairs at 2.55 Å and all of the Fe2–Fe2 pairs at 3.10 Å", "energy_meV_per_magnetic_atom": 125}, {"order": "spins opposed in none of the Fe2–Fe2 pairs at 2.53 Å, half of the Fe1–Fe2 pairs at 2.55 Å and half of the Fe2–Fe2 pairs at 3.10 Å", "energy_meV_per_magnetic_atom": 226}, {"order": "spins opposed in all of the Fe2–Fe2 pairs at 2.53 Å, none of the Fe1–Fe2 pairs at 2.55 Å and none of the Fe2–Fe2 pairs at 3.10 Å", "energy_meV_per_magnetic_atom": 284}]}, "measured": ["Measured on Fe0.6Rh0.4 (alloy): saturation moment per atom 2.26 μB (0 K)."], "ground_state": {"method": "r²SCAN", "program": "dft", "energy_above_hull_meV_per_atom": 78}, "notes_on_the_results": {"notes": ["By their coarse meshes of k-points, the list's energies can be several meV off.", "The polarisation is averaged over about 0.1 eV, and is negative since it favours the minority spin.", "Another structure of this formula, one from Alexandria in space group I4/mmm, lies 66 meV per atom below the crystal.", "This is the lowest state found from 15 collinear starts. The list's distances and energies, per Fe, are from rougher runs with fewer k-points, on the structure relaxed from parallel spins. With the two compared states relaxed and with the full k-points, the best other state lies 110 meV per Fe higher. The list leaves out further states, from +295 up.", "The ground state leaves out spin–orbit coupling, which is strong on Rh, and can change or remove the moments, and with them the order and any gap."]}}